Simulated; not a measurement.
{"formula": "CaScMg6", "space_group": "P-6m2", "property": "electric field gradients and quadrupole couplings", "method": {"name": "r²SCAN", "program": "dft", "known_error": "In our tests on 74 crystals, 83 quadrupole couplings of various elements lay typically 10% from the measured ones, and within 25% four times in five, though small ones can be far off."}, "notes": ["The gradients are for atoms at rest. Vzz is the tensor's principal value of largest size. A coupling is the size of eQVzz/h, for the isotope's tabulated quadrupole moment Q (Stone, IAEA, INDC(NDS)-0833, 2021). A site's number counts its element's sites in the structure's order."], "caution": "Some of these results are doubtful; see the notes after them.", "structure": {"cell": {"a": 6.632, "c": 5.174}, "sites": [["Ca", "1a", 0, 0, 0], ["Sc", "1d", "1/3", "2/3", 0.5], ["Mg", "3j", 0.4995, 0.5005, 0], ["Mg", "3k", 0.8258, 0.1742, 0.5]], "relaxed_in": "r²SCAN", "starting_structure": "a calculated one, made by putting other elements into a structure from the Materials Project or the Crystallography Open Database and relaxing it with the learned potential PET-OMat"}, "values": {"sites": {"Ca": {"Vzz_1e21_V_per_m2": 0.68, "asymmetry": 0.0, "isotope": "43Ca", "quadrupole_coupling_size_MHz": 0.666, "highest_NQR_line_MHz": 0.143}, "Sc": {"Vzz_1e21_V_per_m2": 1.48, "asymmetry": 0.0, "Vzz_axis": "along c", "isotope": "45Sc", "quadrupole_coupling_size_MHz": 7.88, "highest_NQR_line_MHz": 1.69}, "Mg1": {"Vzz_1e21_V_per_m2": -0.4, "asymmetry": 0.61, "isotope": "25Mg", "quadrupole_coupling_size_MHz": 1.92, "highest_NQR_line_MHz": 0.542}, "Mg2": {"Vzz_1e21_V_per_m2": -1.0, "asymmetry": 0.5, "isotope": "25Mg", "quadrupole_coupling_size_MHz": 4.8, "highest_NQR_line_MHz": 1.38}}}, "ground_state": {"method": "r²SCAN", "program": "dft", "energy_above_hull_meV_per_atom": 41, "magnetic_order": "none"}, "notes_on_the_results": {"notes": ["At Ca, Mg1 and Mg2, a coarser mesh of k-points may change the gradient by up to a quarter, or by 0.04 × 10²¹ V/m² where it is small."]}, "run_times": {"this_property": ["r²SCAN single point with electric field gradients (8 atoms, 2,352 k-points): 11 s on 16 vCPUs (AMD EPYC).", "r²SCAN single point with electric field gradients (8 atoms, 1,200 k-points): 24 s on 4 vCPUs (AMD EPYC).", "Together these used 4.5 vCPU-minutes."]}}